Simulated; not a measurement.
{"formula": "CaAg2Ge", "space_group": "Cmc2_1", "property": "Bader charges", "method": {"name": "r²SCAN, with Bader's analysis of the density", "program": "our DFT code", "known_error": "In our tests on over 100 crystals, our DFT code's and VASP's mean charges of an element differed by 0.01 e in the median, and by about 0.3 e at most, in perchlorates, where our DFT code's match a calculation with all the electrons."}, "notes": ["A Bader charge is not an oxidation state: in a salt it's usually smaller, and in an alloy it also counts how the atoms share the space.", "Our own script averages the atoms' charges, and gives any maximum of the density on a bond between two like atoms of a non-metal or metalloid to those atoms.", "Electrons between the atoms, as in an electride, count as an atom's unless the density has a maximum there."], "structure": {"cell": {"a": 4.539, "b": 10.232, "c": 7.103}, "sites": [["Ca", "4a", 0, 0.0864, 0], ["Ag", "4a", 0, 0.2101, 0.4745], ["Ag", "4a", 0, 0.3916, 0.1687], ["Ge", "4a", 0, 0.3626, 0.7912]], "relaxed_in": "r²SCAN", "starting_structure": "a calculated one from the Alexandria database"}, "values": {"mean_charges_e": {"Ca": 1.41, "Ag": -0.41, "Ge": -0.58}, "mean_basin_volumes_Å3": {"Ca": 14.1, "Ag": 22.5, "Ge": 23.5}}, "ground_state": {"method": "r²SCAN", "program": "our DFT code", "energy_above_hull_meV_per_atom": 86, "magnetic_order": "none"}, "run_times": {"this_property": ["Our DFT code, r²SCAN single point with Bader charges (8 atoms, 576 k-points): 24 s on 4 vCPUs (AMD EPYC)."]}}